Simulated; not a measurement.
{"formula": "BaPtSn3", "space_group": "I4mm", "property": "electron–phonon coupling and superconductivity", "method": {"name": "Harmonic phonons and their coupling to the electrons by linear response in r²SCAN, without spin–orbit coupling, and then the isotropic Eliashberg equations, with an assumed μ* of 0.13, the conventional value (arXiv:cond-mat/9604124), which we take at the phonons' root mean square energy", "program": "dft", "known_error": "In our tests on 39 superconductors it gave 0.3 to 5.5 times the measured transition temperature, and typically 1.3 times, on 20 its λ was typically 1.5 times the value inferred from experiment, and a few metals that hardly superconduct, or don't, got transitions of up to 12 K."}, "notes": ["The mesh of phonons stands for a supercell 11 Å wide. The electrons' smearing of 0.4 eV, with which the phonons were calculated, can hide a weak charge-density wave. For the sums over the Fermi surface, the phonons and their coupling were interpolated onto a much denser mesh.", "Spin–orbit coupling is left out, which may matter with Pt.", "A transition temperature of zero means that none was found down to 0.1 K."], "caution": "Some of these results are doubtful; see the notes after them.", "structure": {"cell": {"a": 4.937, "c": 11.144}, "sites": [["Ba", "2a", 0, 0, 0], ["Pt", "2a", 0, 0, 0.3474], ["Sn", "2a", 0, 0, 0.5851], ["Sn", "4b", 0, 0.5, 0.2486]], "relaxed_in": "r²SCAN", "starting_structure": "a calculated one from the Materials Project"}, "values": {"electron_phonon_coupling_lambda": 0.33, "lambda_by_the_element_that_moves": {"Ba": 0.07, "Pt": 0.07, "Sn": 0.2}, "three_lowest_branches_share_of_lambda_percent": 28, "most_strongly_coupled_share_of_the_zone_that_gives_half_of_lambda_percent": 39, "superconducting_temperature_K": 0.0, "superconducting_temperature_at_other_mu_star_K": {"0.10": 0.14, "0.16": 0}, "superconducting_temperature_anisotropic_K": 0.0, "sommerfeld_coefficient_with_phonon_enhancement_mJ_per_K2_per_mol_of_formula_units": 5.0, "states_of_both_spins_at_fermi_level_per_eV_per_atom": 0.32, "plasma_energy_eV": 4.3, "root_mean_square_fermi_speed_1e6_m_per_s": 0.77, "coupling_weighted_logarithmic_mean_phonon_energy_meV": 10, "coupling_weighted_root_mean_square_phonon_energy_meV": 12, "lambda_times_mean_square_phonon_energy_meV2": 52, "phonon_energy_below_which_half_of_lambda_lies_meV": 11, "highest_phonon_energy_meV": 22}, "ground_state": {"method": "r²SCAN", "program": "dft", "energy_above_hull_meV_per_atom": 0, "magnetic_order": "none"}, "notes_on_the_results": {"notes": ["With an eighth of the points on the mesh for the Fermi surface, λ comes out 1% higher. The full mesh's density of states is within 3% of the converged one. The phonons' own mesh wasn't refined. The phonons were calculated directly at none of the wavevectors that would double the primitive cell, so an instability there could be missed."]}, "run_times": {"this_property": ["r²SCAN single point, 2 runs (5 atoms): 7 s (75 k-points) and 18 s (600 k-points) on 4 vCPUs (Intel Xeon).", "r²SCAN relaxation (5 atoms, 288 k-points, 5 steps): 21 s on 4 vCPUs (Intel Xeon).", "r²SCAN DFPT electron–phonon coupling with its ground state, Boltzmann resistivity and Eliashberg equations (5 atoms, 243 k-points, 9-point q-mesh, 4,608-point fine k- and q-mesh): 59 min on 16 vCPUs (Intel Xeon).", "Together these used 16 vCPU-hours."]}}